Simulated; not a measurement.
{"formula": "YCoAl3", "space_group": "Pnma", "property": "orbital make-up of the electronic states", "method": {"name": "r²SCAN, with Löwdin's projections of the states", "program": "our DFT code", "known_error": "In our tests on 61 crystals, our DFT code and VASP agreed within 0.05 eV on a centre and 1 point on a share nine times in ten, but another choice of orbitals often changes a share by 10 to 60% of itself, and typically moves a centre by 0.1 eV, or by 0.3 for an early metal's d and 0.7 for a metal's p."}, "notes": ["Our DFT code projects the states on free atoms' orbitals, made orthogonal by Löwdin's method, and our own script averages over energy, so counts and shares are approximate.", "A shell's centre is the mean energy of the middle 80% of its filled states, over all its element's atoms, and its marks are the means around their 10% and 90% points. Its count includes its share of the bonds, so a formally empty shell has one too.", "Energies are from the Fermi level, and states are counted down to −12 eV, or −17 for Y 4d and Al 3p. A shell may have gaps between its marks, so its centre is a mean and needn't be a level. Weight in a distant band can pull a mark far out, and the centre too.", "Densities of states are of both spins, and are converged to about 5%, except beside narrow peaks and in dips. Those at the Fermi level are averaged over about 0.1 eV, so beside a steep edge they take in its tail.", "The rest of the states lies in shells that aren't named, such as most elements' outer s, or in no orbital, as between the atoms. Most metals' empty p shells aren't projected on, so their neighbours' counts and shares take in part of that weight.", "The d shell of Y is wide enough to take in part of the neighbours' states, so its weight in the filled states and at the Fermi level can be too high.", "The remaining notes are on the crystal's structure and ground state.", "r²SCAN puts the magnetic metals Cr, Fe and Co too low in energy beside many of their compounds, so one that has been made can seem unstable, most of all where that element is among its competing phases."], "structure": {"cell": {"a": 8.136, "b": 4.015, "c": 10.598}, "sites": [["Y", "4c", 0.1914, 0.25, 0.0105], ["Co", "4c", 0.118, 0.25, 0.3571], ["Al", "4c", 0.0482, 0.25, 0.5814], ["Al", "4c", 0.3499, 0.25, 0.7263], ["Al", "4c", 0.3913, 0.25, 0.2779]], "relaxed_in": "r²SCAN", "starting_structure": "a calculated one from the Alexandria database"}, "values": {"filled_shells": {"Y 4d": {"electrons_per_atom": 2.2, "centre_eV": -2.14, "lower_mark_eV": -5.6, "upper_mark_eV": -0.4}, "Co 3d": {"electrons_per_atom": 8.1, "centre_eV": -1.69, "lower_mark_eV": -3.1, "upper_mark_eV": -0.6}, "Al 3p": {"electrons_per_atom": 2.2, "centre_eV": -3.23, "lower_mark_eV": -7.1, "upper_mark_eV": -0.7}}, "states_at_the_fermi_level_per_eV_per_atom": 0.45, "mean_states_per_eV_per_atom_in_ranges_from_the_fermi_level": {"−1.5 to 0 eV": 0.76, "−0.3 to 0 eV": 0.44, "0 to 0.3 eV": 0.58, "0 to 1.5 eV": 0.4}, "shares_at_the_fermi_level_percent": {"Co 3d": 33, "Al 3p": 33, "Y 4d": 25, "the rest": 9}, "states_at_the_fermi_level_per_eV_per_atom_of_its_element": {"Y 4d": 0.58, "Co 3d": 0.75, "Al 3p": 0.25}}, "ground_state": {"method": "r²SCAN", "program": "our DFT code", "energy_above_hull_meV_per_atom": 49, "magnetic_order": "none"}, "notes_on_the_results": {"notes": ["Within 1.5 eV of the Fermi level the density of states, per eV and atom and averaged over about 0.1 eV, is highest (1.03) at −0.95 eV. It stays above half of that from −2.93 to −0.33 eV, which reaches beyond those 1.5 eV. Within 1.5 eV of the Fermi level it is lowest (0.28) at +1.25 eV."]}, "run_times": {"this_property": ["Our DFT code, r²SCAN single point with density of states (20 atoms, 180 k-points, 896-point k-mesh for the density of states): 47 s on 16 vCPUs (AMD EPYC)."]}}